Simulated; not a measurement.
{"material": "amorphous Si₆₇H₃₃ at 1.923 g/cm³", "family": "covalent amorphous films", "design": {"base": "Si", "second": "H", "second_percent": 33, "third": null, "third_percent": 0, "fourth": null, "fourth_percent": 0, "packing": 89}, "nominal_atomic_percent": {"H": 33.0, "Si": 67.0}, "method": "One cell of this glass, which learned potentials quenched from the melt and DFT then relaxed. One cell's values scatter about the glass's. Springs hindered gas molecules from forming while it was hot, and where there is Si they also hinder any O from bonding to C or H. The density is an input. So fast a quench leaves far more dangling bonds than a real film has, and the composition may really crystallise or unmix. VASP then calculated the cells in r²SCAN+rVV10 at one k-point, without spin. A cell counts as relaxed if no force is over 0.15 eV/Å. A learned potential proposes how the ions follow a strain or a field, and directions in which it slides are pinned. That can leave one cell's modulus a fifth too high. The moduli are Voigt's averages, an upper bound. Neighbours are counted within 0.4 Å of the sum of their covalent radii but not across four-membered rings, and their means are over the atoms other than hydrogen. The mean bond length averages each kind of bond's median, and leaves out bonds to hydrogen. The formation energy is from the elements' crystals and molecules, whose runs had their own cutoff and k-meshes, with no correction. The electrons' responses are plain r²SCAN's. The spectrum is of independent electrons on a finer mesh, with the empty bands raised by HSE06's shift. The index is at 633 nm, from ε∞ in a finite field, with that spectrum's dispersion. A defect's absorption can pull a cell's index below √ε∞.", "check_against_measurements": {"summary": "Against measurements on deposited films, at their measured densities, this method's mean error, and its root-mean-square error in a change, were: Young's modulus 15% high and 31% (9 cases, and 4 with no value); index 31% high and 76% (10 cases, and 7 with no value); dielectric constant κ 4% low and 23% (13 cases, and 1 with no value). Over amorphous materials of all sorts, they were 1% high and 2% for 50 bond lengths, and 1% high and 13% for 53 coordination numbers. The index did no better than predicting no change. No formation energy or thermal conductivity was compared.", "properties": {"Young's modulus": {"bar": "missed, with an error in a change of 31%, against a bar of 22% and 143% for predicting no change", "least_change_taken_as_resolved": "37%"}, "dielectric constant κ": {"bar": "missed, with an error in a change of 23%, against a bar of 15% and 40% for predicting no change", "least_change_taken_as_resolved": "27%"}, "mean bond length": {"bar": "missed, with an error in a change of 2.7% among films, against a bar of 2% and 22% for predicting no change", "least_change_taken_as_resolved": "4%"}, "mean coordination number": {"bar": "missed, with an error in a change of 13% (15% among films), against a bar of 10% and 69% for predicting no change", "least_change_taken_as_resolved": "17%"}}, "failed": {"refractive index": "an error in a change of 76%, against a bar of 3.5% and 18% for predicting no change"}}, "atoms_in_the_cell": {"H": 42, "Si": 86}, "density_g_per_cm3": 1.923, "youngs_modulus_gpa": 63.438, "mean_coordination": 4.0, "mean_bond_length_angstrom": 2.355, "formation_energy_ev_per_atom": 0.207, "pressure_gpa": 0.293, "bulk_modulus_gpa": 41.195, "shear_modulus_gpa": 25.511, "failures": [], "structure_from_the_learned_potential": {"cubic_cell_side_angstrom": 12.851, "positions_angstrom": {"H": [[4.443, 2.2, 4.11], [0.459, 11.754, 10.125], [11.451, 2.166, 1.163], [6.352, 3.565, 4.159], [0.031, 9.302, 0.225], [3.71, 5.35, 9.216], [3.209, 5.858, 2.433], [2.017, 8.702, 4.247], [3.663, 7.143, 8.212], [0.652, 1.9, 11.468], [5.917, 5.557, 8.42], [3.295, 3.747, 2.77], [4.776, 7.647, 3.969], [1.016, 10.819, 4.262], [10.273, 0.106, 0.274], [2.539, 3.244, 8.881], [1.58, 7.51, 11.956], [2.932, 2.746, 11.956], [1.98, 1.893, 2.01], [0.991, 12.193, 6.136], [0.986, 5.314, 0.988], [2.786, 4.719, 5.755], [1.666, 7.652, 2.113], [12.319, 0.271, 1.49], [3.222, 1.615, 8.033], [1.453, 6.545, 4.105], [5.276, 8.779, 8.289], [0.897, 12.269, 12.206], [9.125, 12.178, 9.661], [1.838, 10.15, 11.784], [4.847, 1.814, 1.584], [1.668, 9.655, 1.839], [0.313, 5.077, 11.994], [5.237, 4.934, 1.899], [2.252, 6.848, 6.301], [1.836, 6.585, 10.02], [0.869, 0.934, 4.61], [5.648, 4.186, 12.464], [2.31, 0.005, 9.644], [1.909, 10.69, 9.295], [2.839, 5.441, 11.911], [2.865, 1.561, 5.706]], "Si": [[6.542, 6.655, 11.013], [0.353, 4.618, 2.141], [7.636, 9.197, 8.18], [6.409, 4.358, 11.185], [1.977, 11.106, 1.897], [3.866, 0.889, 6.918], [11.556, 6.301, 9.801], [9.123, 11.76, 5.668], [0.17, 3.199, 6.659], [5.216, 10.81, 5.244], [0.601, 9.182, 6.963], [4.07, 11.481, 7.215], [10.179, 6.064, 6.304], [6.39, 8.851, 6.037], [5.283, 3.018, 5.027], [4.713, 4.673, 8.369], [5.414, 6.785, 5.266], [3.973, 8.405, 8.913], [4.013, 1.871, 11.412], [10.221, 7.947, 10.91], [10.169, 4.646, 12.682], [7.635, 1.8, 0.224], [7.261, 6.116, 4.005], [11.872, 11.62, 9.798], [7.681, 0.647, 3.298], [10.044, 8.227, 5.456], [0.044, 6.148, 3.844], [8.283, 7.406, 9.573], [5.693, 9.794, 12.218], [2.164, 11.488, 12.356], [0.897, 5.977, 9.049], [0.767, 9.408, 4.642], [12.346, 5.351, 5.94], [1.511, 2.215, 5.003], [11.173, 12.12, 4.158], [11.142, 1.044, 9.493], [6.777, 10.447, 10.153], [6.889, 12.457, 5.216], [5.335, 2.889, 9.755], [1.111, 3.644, 8.782], [2.878, 6.877, 12.286], [5.301, 12.06, 9.277], [4.663, 8.552, 2.474], [9.537, 1.177, 6.241], [12.475, 11.77, 2.099], [7.712, 11.719, 1.783], [11.739, 10.589, 7.713], [6.615, 8.562, 1.162], [6.675, 1.185, 8.913], [11.591, 1.41, 7.213], [10.426, 8.591, 1.792], [0.925, 6.882, 6.979], [8.723, 11.444, 10.893], [8.829, 12.697, 0.006], [8.466, 3.363, 11.607], [4.188, 10.812, 2.906], [5.483, 11.654, 0.99], [9.881, 1.184, 3.966], [8.83, 4.703, 4.995], [12.669, 2.561, 10.423], [2.481, 10.009, 8.113], [11.727, 8.225, 3.771], [3.393, 12.649, 10.647], [11.672, 10.112, 0.572], [4.237, 4.835, 6.073], [6.724, 5.009, 1.993], [12.355, 12.292, 6.218], [9.72, 6.938, 0.175], [11.225, 3.587, 1.561], [5.364, 1.143, 0.352], [1.971, 3.099, 2.885], [7.712, 2.828, 2.273], [11.946, 4.587, 11.29], [8.905, 1.865, 9.817], [8.106, 3.013, 6.457], [2.994, 7.138, 1.725], [9.74, 3.386, 3.281], [9.041, 3.616, 8.389], [6.193, 1.441, 6.566], [10.694, 10.235, 11.285], [9.667, 5.794, 8.53], [7.418, 6.583, 0.353], [9.619, 9.929, 7.044], [8.337, 9.545, 2.393], [4.563, 8.002, 11.149], [8.004, 8.349, 4.363]]}}, "structure_relaxed_by_dft": {"cubic_cell_side_angstrom": 12.851, "positions_angstrom": {"H": [[4.074, 2.028, 4.594], [0.485, 11.731, 10.015], [11.514, 2.202, 1.191], [6.025, 3.304, 4.149], [0.082, 9.316, 0.196], [3.858, 5.351, 9.465], [3.421, 5.958, 2.564], [2.047, 8.72, 4.231], [3.699, 7.079, 8.222], [0.758, 1.959, 11.498], [6.045, 5.515, 8.478], [3.326, 3.976, 3.136], [4.204, 7.264, 4.463], [0.966, 10.823, 4.263], [10.324, 0.077, 0.237], [2.637, 3.304, 8.889], [1.599, 7.412, 12.039], [3.016, 2.808, 11.938], [2.29, 2.16, 1.925], [1.012, 12.201, 6.106], [0.903, 5.513, 0.949], [2.771, 4.701, 5.982], [1.791, 7.677, 2.184], [12.381, 0.289, 1.461], [2.965, 1.771, 7.429], [1.469, 6.539, 4.161], [5.282, 8.79, 8.327], [0.816, 12.073, 12.128], [9.181, 12.189, 9.655], [2.004, 10.036, 11.756], [4.928, 1.814, 1.605], [1.65, 9.621, 1.855], [0.386, 5.063, 11.904], [5.183, 4.901, 1.745], [2.227, 6.835, 6.278], [1.81, 6.595, 10.059], [12.798, 1.591, 4.155], [5.726, 4.152, 12.475], [2.268, 0.038, 9.653], [1.923, 10.655, 9.286], [2.931, 5.373, 11.974], [2.061, 1.06, 5.135]], "Si": [[6.557, 6.632, 11.014], [0.395, 4.721, 2.102], [7.62, 9.224, 8.124], [6.491, 4.316, 11.193], [1.988, 11.073, 1.854], [4.124, 0.841, 7.61], [11.539, 6.29, 9.775], [9.14, 11.748, 5.618], [0.198, 3.214, 6.668], [5.181, 10.789, 5.206], [0.594, 9.158, 6.954], [4.049, 11.457, 7.172], [10.117, 6.063, 6.288], [6.362, 8.798, 6.0], [5.122, 2.864, 5.249], [4.8, 4.678, 8.535], [5.266, 6.706, 5.363], [3.976, 8.365, 8.91], [4.05, 1.861, 11.423], [10.229, 7.952, 10.899], [10.249, 4.661, 12.722], [7.697, 1.819, 0.196], [7.089, 6.119, 3.98], [11.88, 11.597, 9.77], [7.688, 0.667, 3.304], [10.029, 8.206, 5.411], [0.056, 6.152, 3.88], [8.264, 7.454, 9.575], [5.733, 9.81, 12.16], [2.147, 11.412, 12.324], [0.901, 5.983, 9.057], [0.783, 9.399, 4.633], [12.289, 5.339, 5.961], [1.173, 2.197, 4.775], [11.178, 12.147, 4.145], [11.226, 1.042, 9.503], [6.782, 10.482, 10.067], [6.893, 12.418, 5.203], [5.405, 2.811, 9.77], [1.193, 3.649, 8.775], [2.933, 6.818, 12.342], [5.224, 12.11, 9.252], [4.723, 8.794, 2.144], [9.581, 1.148, 6.242], [12.524, 11.796, 2.098], [7.731, 11.741, 1.78], [11.723, 10.57, 7.683], [6.744, 8.622, 1.068], [6.82, 1.148, 8.965], [11.634, 1.41, 7.218], [10.474, 8.604, 1.785], [0.912, 6.867, 6.982], [8.744, 11.433, 10.868], [8.868, 12.693, 12.84], [8.581, 3.392, 11.61], [4.206, 10.938, 2.817], [5.531, 11.682, 0.917], [9.892, 1.21, 3.958], [8.736, 4.736, 4.956], [12.758, 2.554, 10.423], [2.488, 9.975, 8.094], [11.741, 8.219, 3.769], [3.353, 12.65, 10.662], [11.73, 10.129, 0.566], [4.23, 4.768, 6.289], [6.656, 4.987, 1.957], [12.376, 12.288, 6.207], [9.75, 6.939, 0.188], [11.276, 3.614, 1.619], [5.428, 1.17, 0.345], [2.04, 3.269, 2.899], [7.717, 2.844, 2.264], [11.977, 4.575, 11.261], [9.052, 1.96, 9.807], [8.138, 2.986, 6.406], [3.123, 7.173, 1.777], [9.737, 3.42, 3.295], [9.111, 3.633, 8.289], [6.291, 1.333, 6.658], [10.717, 10.236, 11.294], [9.622, 5.827, 8.53], [7.441, 6.57, 0.357], [9.609, 9.909, 6.989], [8.389, 9.574, 2.4], [4.572, 7.983, 11.159], [7.97, 8.308, 4.325]]}}, "run_times": ["melt and quenches on learned NEPs in LAMMPS, and an anneal on PET-MAD-S 1.6, 6 runs (128 to 132 atoms): 3,082 to 5,612 s each on 4 vCPUs (AMD EPYC, Intel Xeon).", "r²SCAN+rVV10 relaxation in VASP, 6 runs (128 to 132 atoms): 318 to 995 s each on 16 vCPUs (AMD EPYC, Intel Xeon).", "r²SCAN response to a field in VASP, with no result, 2 runs: 39 to 63 s each on 16 vCPUs (Intel Xeon).", "r²SCAN+rVV10 elastic constants in VASP, 6 runs (128 to 132 atoms): 532 to 954 s each on 16 vCPUs (AMD EPYC, Intel Xeon).", "HSE06 levels in VASP, 4 runs (128 to 132 atoms): 64 to 114 s each on 16 vCPUs (AMD EPYC, Intel Xeon).", "r²SCAN optical spectrum in VASP, 4 runs (128 to 132 atoms): 287 to 636 s each on 16 vCPUs (AMD EPYC).", "r²SCAN response to a field in VASP, 2 runs (128 to 132 atoms): 1,440 to 1,576 s each on 16 vCPUs (AMD EPYC).", "r²SCAN+rVV10 force constants in VASP, 2 runs (128 to 132 atoms): 620 to 647 s each on 16 vCPUs (AMD EPYC)."]}